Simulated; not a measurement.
{"formula": "Mg6Cu2Zn", "space_group": "Immm", "property": "relaxed structure and formation energy", "method": {"name": "r²SCAN", "program": "dft", "known_error": "On alloys and other crystals with few anions or none in our tests, it missed measured formation enthalpies by 0.05 eV per atom and volumes by 1.5% on average. Its competing phases and elements may have used any of our builds. Put on one zero, their energies agreed within 0.13 meV per atom in nine of ten, but about one magnetic run in fifty ended in another state."}, "notes": ["A learned potential took the relaxation's first steps, and DFT finished it. No distortion of lower symmetry was looked for, except any that an order of spins or orbitals brings, so the crystal may be unstable against one.", "The hull is built from a list of measured and predicted phases of these elements, in the same method. Most of those were relaxed by a learned potential and then loosely by DFT, which in a few left the potential's cell as it was.", "In our tests the cohesive energies of 22 transition metals missed by 0.4 eV per atom on average, and a compound carries its elements' errors in proportion.", "The states at the Fermi level are averaged over about 0.1 eV.", "A label such as Mg1 counts that element's sites, in the structure's order.", "The formation energy is relative to hcp Mg, fcc Cu and hcp Zn.", "Our list of phases has no other structure of this formula, so none was compared."], "structure": {"cell": {"a": 8.182, "b": 8.612, "c": 9.487}, "sites": [["Mg", "8l", 0, 0.1979, 0.1671], ["Mg", "8m", 0.3065, 0, 0.2493], ["Mg", "8n", 0.3129, 0.2857, 0], ["Cu", "4e", 0.1713, 0, 0], ["Cu", "4i", 0, 0, 0.3739], ["Zn", "2b", 0, 0.5, 0.5], ["Zn", "2d", 0.5, 0, 0.5]], "relaxed_in": "r²SCAN", "before_relaxation": {"source": "a calculated one from the Alexandria database", "space_group": "Immm", "cell": {"a": 8.278, "b": 8.648, "c": 9.566}, "sites": [["Mg", "8l", 0, 0.1996, 0.1669], ["Mg", "8m", 0.3062, 0, 0.2499], ["Mg", "8n", 0.3126, 0.2858, 0], ["Cu", "4e", 0.1703, 0, 0], ["Cu", "4i", 0, 0, 0.3727], ["Zn", "2b", 0, 0.5, 0.5], ["Zn", "2d", 0.5, 0, 0.5]]}}, "values": {"formation_energy_eV_per_atom": -0.065, "energy_above_hull_meV_per_atom": 36, "cohesive_energy_eV_per_atom": 2.23, "band_gap_eV": 0.0, "states_at_fermi_level_per_eV_per_atom": 0.34, "unenhanced_sommerfeld_coefficient_mJ_per_K2_per_mol_of_atoms": 0.79, "density_g_per_cm3": 3.36, "volume_Å3_per_atom": 18.57, "magnetic_order": "none", "dimensions_of_bonding": 3, "is_polar": false, "nearest_neighbours_Å": {"Cu–Cu": 2.39, "Mg–Cu": 2.6, "Cu–Zn": 2.69, "Mg–Zn": 2.85}, "neighbours": {"Mg1": "3 Cu (1 at 2.60 and 2 at 2.72 Å), 1 Zn at 3.05 Å and 7 Mg at 3.10 to 3.17 Å", "Mg2": "2 Cu at 2.61 and 2.77 Å, 2 Zn at 2.85 and 2.86 Å and 9 Mg at 3.13 to 3.41 Å", "Mg3": "3 Cu (2 at 2.68 and 1 at 2.72 Å), 2 Zn at 2.90 and 3.16 Å and 9 Mg at 3.06 to 3.51 Å", "Cu1": "8 Mg (2 at 2.61 and 6 at 2.72 Å), 1 Zn at 2.69 Å and 1 Cu at 2.80 Å", "Cu2": "1 Cu at 2.39 Å and 8 Mg (2 at 2.60, 4 at 2.68 and 2 at 2.77 Å)", "Zn1": "2 Cu at 2.69 Å and 8 Mg (4 at 2.85 and 4 at 2.90 Å)", "Zn2": "12 Mg (4 at 2.86, 4 at 3.05 and 4 at 3.16 Å) [icosahedron]"}, "lowest_mixture_of_other_formulas": [{"formula": "Mg2Cu", "space_group": "Fddd", "share_of_atoms": 0.333, "formation_energy_eV_per_atom": -0.095, "structure_is_from": "the Materials Project"}, {"formula": "MgCuZn", "space_group": "Imma", "share_of_atoms": 0.333, "formation_energy_eV_per_atom": -0.208, "structure_is_from": "the Materials Project"}, {"formula": "Mg", "share_of_atoms": 0.333}], "energy_above_that_mixture_meV_per_atom": 36}, "notes_on_the_results": {"notes": ["The relaxed crystal is itself among the listed phases, one from Alexandria.", "No lower state came from starting with parallel spins."]}, "run_times": {"relaxation_and_ground_state": ["The learned potential PET-MAD, first guess at the structure, which DFT may not use (18 atoms): 11 s on 4 vCPUs (Intel Xeon).", "r²SCAN single point, 5 runs (18 atoms): from 17 s (108 k-points, spin-polarised, light settings) to 39 s (3×3×3 k-mesh, spin-polarised) on 4 vCPUs, summing to 2.0 min.", "r²SCAN relaxation (18 atoms, 5×5×5 k-mesh, 4 steps): 31 s on 4 vCPUs (AMD EPYC).", "r²SCAN relaxation (18 atoms, 288 k-points, 5 steps): 20 s on 16 vCPUs (AMD EPYC).", "r²SCAN single point with band energies (18 atoms, 5×5×5 k-mesh, bands at 153 k-points): 12 s on 16 vCPUs (AMD EPYC).", "Together these used 20 vCPU-minutes."]}}